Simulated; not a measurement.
{"material": "amorphous SiO₂/largely crystalline HfO₂ with an oxide layer of 75% Tc and 25% Te", "family": "dipole layers between amorphous silica and largely crystalline hafnia", "design": {"dopant": "Te", "codopant": "Tc", "share": 75}, "added_cations_1e14_per_cm2": {"Tc": 5.44, "Te": 1.81}, "method": "Learned potentials made this structure. NEP89 quenched the two films, and PET-MAD relaxed them, and then, with every mass set to 25 u, melted the middle of the stack at 5000 K, held it at 3200 K for 4.5 ps, cooled it to 1400 K in 9 ps and then to 100 K, and relaxed it. r²SCAN at 500 eV (PAW, Γ point, dipole correction) then relaxed it for up to 12 steps, towards 0.12 eV/Å. Atoms tagged 0 stayed where the potentials put them, and those tagged 2 moved as one body. The undoped stacks' and crystalline oxides' values were calculated beforehand in the DFT code, with the same PAW files. A threshold shift is the vacuum step of a blank, which is the same stack with a layer of HfO₂, less this stack's. In trials with Tc alone, no chain of bonds joined the silica to the hafnia in 8 of 11 cells. The shift of such a cell is that of two separate faces with the oxide between them, and not of a bonded gate stack.", "check_against_measurements": "This method missed its check: for six elements, differences between mean shifts were 0.32 V off, where 0.25 was allowed and predicting no change gives 0.44. That supports a large change's direction, and not its size. The other quantities are unchecked. No measured shift was compared for Tc. No measured shift was compared for Te.", "limits": "There is no silicon channel, gate metal or fixed charge, and the layer was put at the interface by hand. The potentials have no explicit long-range electrostatics. PET-MAD's energies favour large dipoles more than r²SCAN's do, so it probably exaggerates differences between layers. The slab's free faces can set its gap. The melt's height is fixed by an assumed volume for each oxide, which the added thickness mostly repeats.", "note": "This is one small glass. Its step scatters from glass to glass by 0.6 to 1.2 V, depending on the layer, so only the mean of many is a prediction. A state's shares are as the DFT code divides it among the atoms, and another division would give other shares.", "zero_of_the_shifts": "The blank only adds HfO₂ to HfO₂, which should shift nothing, yet its vacuum step lies 0.26 ± 0.05 V from that of the stack with no layer, for an unknown cause. So the zero of these shifts is unsure by about that much, and those from the blank were mostly more negative than the measured ones.", "r2SCAN": {"vacuum_step_hafnia_less_silica_eV": -1.532, "slab_gap_eV": 1.741, "highest_filled_state_shares": {"Si": 0.0, "O": 0.95, "Hf": 0.04, "Tc": 0.01, "Te": 0.0}, "lowest_empty_state_shares": {"Si": 0.0, "O": 0.49, "Hf": 0.04, "Tc": 0.48, "Te": 0.0}, "threshold_shift_V": -0.012, "largest_force_left_eV_per_angstrom": 0.646, "dopants": {"Tc": {"effective_coordination_number": 3.96, "oxygen_bond_angstrom": 1.727, "share_of_its_oxygens_on_Si": 0.04, "share_of_its_oxygens_on_Hf": 0.46}, "Te": {"effective_coordination_number": 2.97, "oxygen_bond_angstrom": 1.88, "share_of_its_oxygens_on_Si": 0.0, "share_of_its_oxygens_on_Hf": 1.0}}, "Si_O_Si_bridges": 47, "oxygens_on_one_Si": 2, "O_O_bonds": 0}, "structure_from_the_learned_potentials": {"cell_angstrom": [10.5, 10.5, 32.0], "elements": "Si O Si Si Si O O O O Si O O Si O O O O O Si O O Si O O Si Si O Si O Si O O O O Si O O Si O Si O O O Si Si O Si Si Si O Si O O O Si O O O O O O O O Si O O O O O Si O O Hf O Hf O O O O O O Hf O O O Hf Hf O Hf O O Hf Hf Hf O O Hf O Hf O O Hf Hf Hf O Hf O O O Hf O O Hf Hf Hf O O O O O O Hf O O Hf O O O O O O O O O O Hf O O Hf Hf O O O O O O O Tc O O O Tc O O Tc O O O O O O Tc Te O O O Tc O Tc O Te O O O O O O", "tags": "000010011100010000011100110110011101101110000110110000111001101111001000221212122212212122222111211121122122221122122121122111222221111112111111111111111111111111111111111111111", "positions_angstrom": [[8.664, 9.329, 6.336], [10.185, 8.838, 6.275], [7.684, 6.596, 6.189], [7.259, 2.282, 8.615], [8.875, 8.561, 11.174], [2.057, 10.131, 6.257], [5.978, 1.662, 7.822], [2.771, 5.514, 11.376], [4.532, 7.439, 12.015], [2.793, 2.38, 9.182], [9.453, 3.037, 5.343], [3.985, 9.291, 7.733], [4.941, 5.082, 6.363], [10.222, 0.175, 9.32], [10.035, 4.465, 7.592], [1.264, 8.725, 8.321], [8.048, 9.364, 7.856], [1.68, 3.224, 8.389], [7.469, 8.053, 8.656], [3.404, 9.736, 12.693], [3.594, 7.295, 9.583], [1.832, 9.909, 12.351], [6.226, 5.941, 5.846], [8.746, 0.332, 5.726], [5.273, 4.36, 9.279], [4.011, 6.4, 10.885], [8.416, 2.32, 7.5], [9.215, 0.852, 10.426], [4.16, 3.196, 9.426], [5.539, 1.998, 6.276], [4.389, 0.881, 6.005], [0.522, 6.203, 12.48], [10.19, 8.216, 10.283], [7.829, 1.403, 9.83], [3.386, 0.126, 7.047], [2.203, 2.001, 10.62], [0.564, 4.964, 10.063], [2.026, 5.938, 6.21], [8.825, 10.16, 11.459], [4.657, 9.058, 11.918], [6.758, 3.712, 9.185], [6.88, 1.986, 5.353], [7.811, 8.13, 5.588], [4.512, 8.522, 9.034], [0.859, 4.606, 8.506], [10.047, 2.017, 11.158], [1.057, 2.158, 11.747], [1.22, 8.806, 6.7], [1.223, 5.103, 11.56], [5.211, 5.37, 10.533], [9.922, 4.499, 5.963], [8.8, 5.603, 5.567], [1.813, 5.718, 7.811], [5.887, 7.891, 8.515], [10.426, 7.498, 13.238], [1.143, 3.664, 12.327], [10.052, 0.22, 18.017], [4.932, 5.23, 7.966], [3.539, 5.602, 5.744], [1.752, 9.72, 10.733], [1.344, 0.913, 12.759], [0.9, 5.006, 5.446], [4.737, 9.484, 10.342], [0.636, 9.353, 9.635], [7.66, 8.08, 10.246], [8.966, 7.783, 12.552], [4.967, 3.49, 6.052], [1.839, 7.519, 5.957], [0.89, 8.805, 13.051], [8.409, 1.913, 5.929], [7.998, 6.759, 7.804], [3.024, 1.074, 8.29], [6.229, 5.117, 25.132], [7.341, 3.367, 24.841], [0.132, 9.176, 21.16], [10.062, 10.365, 24.644], [7.24, 1.622, 13.172], [7.671, 1.618, 26.655], [4.424, 9.752, 20.955], [4.862, 1.615, 26.607], [10.061, 3.36, 24.639], [3.565, 10.364, 26.23], [0.848, 2.175, 22.68], [2.093, 10.364, 24.838], [7.342, 10.369, 24.842], [9.186, 6.498, 16.306], [0.977, 1.614, 25.121], [0.696, 8.292, 22.884], [0.979, 8.614, 25.123], [2.42, 8.615, 26.653], [2.42, 1.617, 26.646], [8.817, 3.364, 26.228], [0.979, 5.113, 25.122], [9.655, 3.406, 22.548], [8.572, 5.152, 22.635], [9.352, 3.486, 20.508], [6.23, 8.619, 25.13], [3.356, 8.758, 23.115], [9.516, 6.882, 22.71], [8.666, 8.735, 22.403], [4.813, 10.367, 24.647], [2.144, 1.715, 21.281], [2.377, 5.416, 21.72], [8.816, 10.367, 26.23], [7.673, 5.116, 26.657], [9.785, 1.672, 19.368], [10.114, 1.615, 26.6], [4.863, 5.116, 26.606], [2.091, 6.864, 24.839], [6.226, 1.618, 25.131], [10.073, 7.078, 20.827], [1.697, 10.316, 21.113], [3.565, 6.864, 26.231], [3.563, 3.364, 26.23], [7.82, 0.097, 22.397], [10.06, 6.863, 24.64], [4.863, 8.614, 26.603], [8.995, 5.513, 18.416], [2.42, 5.114, 26.652], [6.027, 9.551, 12.632], [3.166, 3.654, 21.913], [8.819, 6.865, 26.231], [7.673, 8.621, 26.657], [3.201, 8.21, 17.25], [0.234, 6.314, 19.08], [3.604, 1.097, 22.773], [4.812, 6.865, 24.647], [10.115, 5.113, 26.596], [4.812, 3.365, 24.648], [2.092, 3.366, 24.835], [10.115, 8.61, 26.599], [7.623, 2.978, 15.802], [2.667, 7.283, 14.711], [0.558, 8.469, 19.138], [5.8, 4.861, 22.92], [7.697, 4.407, 19.586], [0.578, 6.703, 17.202], [7.341, 6.868, 24.847], [6.036, 4.493, 16.308], [5.04, 2.968, 22.386], [6.697, 0.226, 20.535], [7.38, 5.809, 15.818], [8.595, 1.814, 22.877], [5.129, 8.365, 15.274], [4.509, 5.816, 16.329], [5.562, 0.606, 15.043], [4.666, 3.156, 15.491], [3.133, 2.686, 16.324], [6.078, 9.201, 22.911], [5.408, 1.174, 18.194], [8.03, 9.989, 14.7], [6.723, 0.198, 13.911], [9.973, 1.788, 14.893], [4.072, 6.484, 21.486], [9.364, 3.004, 15.863], [6.709, 5.981, 20.39], [6.098, 1.358, 22.978], [1.697, 5.342, 19.95], [4.449, 1.861, 20.553], [2.894, 1.013, 16.318], [0.752, 5.224, 22.905], [3.86, 7.438, 15.89], [5.891, 6.526, 21.977], [7.697, 2.21, 19.087], [1.118, 2.186, 19.702], [6.334, 3.254, 20.809], [6.041, 1.595, 19.67], [3.24, 3.228, 17.921], [4.399, 9.96, 22.623], [9.344, 0.259, 20.828], [0.234, 9.096, 17.326], [9.831, 2.846, 17.531], [9.813, 4.575, 15.332], [1.787, 3.415, 15.594], [10.083, 7.264, 14.761], [9.004, 8.336, 17.174], [6.345, 4.214, 18.155]]}, "structure_after_r2SCAN": {"cell_angstrom": [10.5, 10.5, 32.0], "elements": "Si O Si Si Si O O O O Si O O Si O O O O O Si O O Si O O Si Si O Si O Si O O O O Si O O Si O Si O O O Si Si O Si Si Si O Si O O O Si O O O O O O O O Si O O O O O Si O O Hf O Hf O O O O O O Hf O O O Hf Hf O Hf O O Hf Hf Hf O O Hf O Hf O O Hf Hf Hf O Hf O O O Hf O O Hf Hf Hf O O O O O O Hf O O Hf O O O O O O O O O O Hf O O Hf Hf O O O O O O O Tc O O O Tc O O Tc O O O O O O Tc Te O O O Tc O Tc O Te O O O O O O", "tags": "000010011100010000011100110110011101101110000110110000111001101111001000221212122212212122222111211121122122221122122121122111222221111112111111111111111111111111111111111111111", "positions_angstrom": [[8.664, 9.329, 6.336], [10.185, 8.838, 6.275], [7.684, 6.596, 6.189], [7.259, 2.282, 8.615], [8.901, 8.54, 11.216], [2.057, 10.131, 6.257], [5.978, 1.662, 7.822], [2.771, 5.52, 11.382], [4.521, 7.451, 12.024], [2.796, 2.381, 9.179], [9.453, 3.037, 5.343], [3.985, 9.291, 7.733], [4.941, 5.082, 6.363], [10.219, 0.145, 9.341], [10.035, 4.465, 7.592], [1.264, 8.725, 8.321], [8.048, 9.364, 7.856], [1.68, 3.224, 8.389], [7.469, 8.053, 8.656], [3.449, 9.785, 12.685], [3.593, 7.302, 9.59], [1.872, 9.908, 12.346], [6.226, 5.941, 5.846], [8.746, 0.332, 5.726], [5.273, 4.362, 9.28], [4.01, 6.404, 10.892], [8.416, 2.32, 7.5], [9.207, 0.831, 10.432], [4.161, 3.197, 9.427], [5.539, 1.998, 6.276], [4.389, 0.881, 6.005], [0.514, 6.169, 12.469], [10.229, 8.202, 10.341], [7.829, 1.392, 9.825], [3.386, 0.126, 7.047], [2.206, 1.989, 10.616], [0.565, 4.95, 10.064], [2.026, 5.938, 6.21], [8.813, 10.144, 11.473], [4.681, 9.065, 11.918], [6.759, 3.712, 9.184], [6.88, 1.986, 5.353], [7.811, 8.13, 5.588], [4.512, 8.522, 9.034], [0.859, 4.606, 8.506], [10.045, 2.002, 11.156], [1.058, 2.142, 11.735], [1.22, 8.806, 6.7], [1.23, 5.08, 11.554], [5.208, 5.375, 10.534], [9.922, 4.499, 5.963], [8.8, 5.603, 5.567], [1.813, 5.718, 7.811], [5.887, 7.891, 8.515], [10.519, 7.474, 13.267], [1.159, 3.644, 12.327], [10.491, 0.215, 18.828], [4.932, 5.23, 7.966], [3.539, 5.602, 5.744], [1.784, 9.709, 10.73], [1.33, 0.894, 12.748], [0.9, 5.006, 5.446], [4.77, 9.48, 10.342], [0.648, 9.336, 9.651], [7.706, 8.05, 10.252], [9.042, 7.817, 12.639], [4.967, 3.49, 6.052], [1.839, 7.519, 5.957], [1.009, 8.755, 13.072], [8.409, 1.913, 5.929], [7.998, 6.759, 7.804], [3.024, 1.074, 8.29], [7.008, 4.89, 26.114], [8.119, 3.14, 25.823], [1.121, 8.977, 22.164], [10.84, 10.137, 25.626], [7.092, 1.682, 13.147], [8.45, 1.39, 27.637], [5.353, 9.53, 21.963], [5.641, 1.387, 27.589], [10.84, 3.132, 25.621], [4.343, 10.137, 27.212], [1.586, 1.945, 23.569], [2.871, 10.136, 25.82], [8.121, 10.142, 25.824], [10.085, 6.598, 16.644], [1.756, 1.387, 26.102], [1.539, 8.261, 23.994], [1.758, 8.387, 26.105], [3.199, 8.388, 27.635], [3.198, 1.39, 27.628], [9.595, 3.137, 27.21], [1.757, 4.886, 26.103], [10.405, 3.14, 23.559], [9.402, 5.003, 23.308], [10.098, 3.136, 21.562], [7.008, 8.391, 26.112], [4.261, 8.603, 24.123], [10.54, 6.603, 23.607], [9.592, 8.369, 23.153], [5.592, 10.14, 25.629], [2.921, 1.526, 22.194], [2.914, 5.182, 22.38], [9.595, 10.139, 27.212], [8.452, 4.888, 27.639], [10.514, 1.504, 20.38], [10.893, 1.388, 27.582], [5.642, 4.888, 27.588], [2.87, 6.637, 25.821], [7.005, 1.39, 26.112], [11.816, 6.783, 21.951], [2.678, 10.07, 22.016], [4.344, 6.636, 27.213], [4.341, 3.137, 27.212], [8.69, -0.221, 23.382], [10.838, 6.636, 25.622], [5.641, 8.387, 27.585], [9.795, 5.524, 20.033], [3.198, 4.887, 27.634], [6.051, 9.521, 12.672], [3.872, 3.452, 22.756], [9.597, 6.637, 27.213], [8.451, 8.393, 27.639], [3.882, 8.041, 18.036], [1.067, 6.214, 19.853], [4.336, 0.93, 23.759], [5.59, 6.637, 25.628], [10.893, 4.885, 27.578], [5.59, 3.137, 25.63], [2.87, 3.139, 25.817], [10.893, 8.382, 27.581], [8.48, 2.957, 16.711], [3.3, 6.883, 15.6], [0.981, 8.378, 19.965], [6.451, 4.685, 23.898], [8.428, 4.315, 20.814], [1.148, 6.517, 17.904], [8.12, 6.641, 25.829], [6.98, 4.464, 17.33], [5.699, 2.756, 23.394], [7.625, 0.034, 21.544], [8.328, 5.77, 16.79], [9.325, 1.544, 23.89], [5.608, 8.322, 15.869], [5.435, 5.813, 17.186], [5.507, 0.596, 15.052], [5.522, 3.042, 16.85], [4.032, 2.639, 17.778], [6.963, 8.975, 23.915], [6.23, 0.837, 19.268], [8.062, 10.137, 14.707], [6.697, 0.242, 13.928], [10.917, 1.728, 16.117], [4.581, 6.233, 22.361], [10.208, 3.003, 16.924], [7.205, 5.826, 21.431], [6.799, 1.079, 23.945], [2.37, 4.929, 20.576], [5.267, 1.557, 21.572], [3.599, 1.01, 17.645], [1.529, 4.918, 23.897], [4.541, 7.283, 16.667], [6.351, 6.355, 22.974], [8.397, 2.092, 20.05], [1.895, 1.842, 20.569], [7.067, 3.019, 21.867], [6.862, 1.367, 20.709], [4.388, 3.017, 19.384], [5.271, 9.831, 23.611], [10.27, 0.049, 21.835], [0.891, 9.211, 18.209], [10.528, 2.967, 18.624], [10.706, 4.499, 16.235], [2.715, 3.581, 17.291], [10.4, 7.142, 14.819], [9.832, 8.441, 17.524], [7.327, 4.26, 19.159]]}, "run_times": ["melt and quench of 2 cells with the learned potential PET-MAD, 64 runs (177 atoms): 2,347 to 5,969 s each on 4 vCPUs (AMD EPYC, Intel Xeon).", "r²SCAN relaxation, 125 runs (177 atoms): 145 to 1,381 s each on 16 vCPUs (AMD EPYC, Intel Xeon).", "HSE06 single point, 3 runs (177 atoms): 746 to 1,164 s each on 16 vCPUs (AMD EPYC)."]}